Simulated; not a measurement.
{"formula": "NbNi6Te2", "space_group": "I4mm", "property": "electric field gradients and quadrupole couplings", "method": {"name": "r²SCAN", "program": "our DFT code", "known_error": "In our tests on 74 crystals, 83 quadrupole couplings of various elements lay typically 10% from the measured ones, and within 25% four times in five, though small ones can be far off."}, "notes": ["The gradients are for atoms at rest. Vzz is the tensor's principal value of largest size. A coupling is the size of eQVzz/h, for the isotope's tabulated quadrupole moment Q (Stone, IAEA, INDC(NDS)-0833, 2021). A site's number counts its element's sites in the structure's order.", "Spin–orbit coupling is left out, which can move the gradients at and beside Te. In our tests it moved some heavy elements' by next to nothing, and Bi's in Bi₂Se₃ by over half.", "The gradient at Ni1, Ni2, Ni3 and Ni4 is less sure than the known error says. In our repeats of gradients over 0.3 × 10²¹ V/m² that passed our other checks, our DFT code's and VASP's sizes differed by over a quarter at 17 of 48 sites of Ni and 12 of 44 of Ir, against 4% of all others."], "values": {"sites": {"Nb": {"Vzz_1e21_V_per_m2": 0.51, "asymmetry": 0.0, "Vzz_axis": "along c", "isotope": "93Nb", "quadrupole_coupling_size_MHz": 3.92, "highest_NQR_line_MHz": 0.654}, "Ni1": {"Vzz_1e21_V_per_m2": -1.49, "asymmetry": 0.0, "isotope": "61Ni", "quadrupole_coupling_size_MHz": 5.84, "highest_NQR_line_MHz": 2.92}, "Ni2": {"Vzz_1e21_V_per_m2": -3.03, "asymmetry": 0.0, "isotope": "61Ni", "quadrupole_coupling_size_MHz": 11.9, "highest_NQR_line_MHz": 5.93}, "Ni3": {"Vzz_1e21_V_per_m2": -0.94, "asymmetry": 0.72, "isotope": "61Ni", "quadrupole_coupling_size_MHz": 3.7, "highest_NQR_line_MHz": 2.0}, "Ni4": {"Vzz_1e21_V_per_m2": -0.63, "asymmetry": 0.4, "isotope": "61Ni", "quadrupole_coupling_size_MHz": 2.45, "highest_NQR_line_MHz": 1.26}, "Te1": {"Vzz_1e21_V_per_m2": 7.13, "asymmetry": 0.0}, "Te2": {"Vzz_1e21_V_per_m2": 3.26, "asymmetry": 0.0}}}, "structure": {"cell": {"a": 3.704, "c": 19.441}, "sites": [["Nb", "2a", 0, 0, 0], ["Ni", "2a", 0, 0, 0.19], ["Ni", "2a", 0, 0, 0.4991], ["Ni", "4b", 0, 0.5, 0.0898], ["Ni", "4b", 0, 0.5, 0.4082], ["Te", "2a", 0, 0, 0.3209], ["Te", "2a", 0, 0, 0.6849]], "relaxed_in": "r²SCAN", "starting_structure": "a calculated one, made by putting other elements into a structure from the Materials Project or the Crystallography Open Database and relaxing it with the learned potential PET-OMat"}, "ground_state": {"method": "r²SCAN", "program": "our DFT code", "energy_above_hull_meV_per_atom": 53, "magnetic_order": "none"}, "notes_on_the_results": {"notes": ["By Löwdin's projections, Nb's d orbitals hold 4.42 electrons, and dxy + dx²−y² − (dxz + dyz)/2 − dz² is −0.06, with z along the axis of Vzz. These counts move charge from anions to cations, so they compare only between sites with like neighbours, and to about 0.03 electron. A positive imbalance makes Vzz more positive, but uneven p orbitals, which aren't counted, often outweigh it.", "At Ni1, Ni2, Ni3, Ni4, Te1 and Te2, a coarser mesh of k-points may change the gradient by up to a quarter, or by 0.04 × 10²¹ V/m² where it is small."]}, "run_times": {"this_property": ["Our DFT code, r²SCAN single point with electric field gradients (9 atoms, 3,125 k-points): 33 s on 16 vCPUs (AMD EPYC).", "Our DFT code, r²SCAN single point with electric field gradients (9 atoms, 1,600 k-points): 64 s on 4 vCPUs (AMD EPYC).", "Our DFT code, r²SCAN single point (9 atoms, 675 k-points): 42 s on 4 vCPUs (AMD EPYC).", "Together these used 16 vCPU-minutes."]}}